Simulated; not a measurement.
{"formula": "ZnInCl5", "space_group": "C2/c", "property": "electric field gradients and quadrupole couplings", "method": {"name": "r²SCAN+rVV10", "program": "dft", "known_error": "In our tests on 74 crystals, 83 quadrupole couplings of various elements lay typically 10% from the measured ones, and within 25% four times in five, though small ones can be far off."}, "notes": ["The gradients are for atoms at rest. Vzz is the tensor's principal value of largest size. A coupling is the size of eQVzz/h, for the isotope's tabulated quadrupole moment Q (Stone, IAEA, INDC(NDS)-0833, 2021). A site's number counts its element's sites in the structure's order.", "Spin–orbit coupling is left out, which can move the gradients at and beside In. In our tests it moved some heavy elements' by next to nothing, and Bi's in Bi₂Se₃ by over half.", "The remaining notes are on the crystal's structure and ground state.", "The gap of a halide in r²SCAN+rVV10 is typically 25 to 35% too narrow, by our tests."], "structure": {"cell": {"a": 9.552, "b": 9.119, "c": 9.581, "beta": 118.86}, "sites": [["Zn", "4e", 0, 0.1324, 0.25], ["In", "4c", 0.25, 0.25, 0], ["Cl", "4e", 0, 0.6678, 0.25], ["Cl", "8f", 0.1131, 0.3047, 0.1596], ["Cl", "8f", 0.1783, 0.02, 0.474]], "relaxed_in": "r²SCAN+rVV10", "starting_structure": "a calculated one from the Alexandria database"}, "values": {"sites": {"Zn": {"Vzz_1e21_V_per_m2": -2.6, "asymmetry": 0.77, "isotope": "67Zn", "quadrupole_coupling_size_MHz": 7.67, "highest_NQR_line_MHz": 2.11}, "In": {"Vzz_1e21_V_per_m2": -4.33, "asymmetry": 0.41, "isotope": "115In", "quadrupole_coupling_size_MHz": 80.7, "highest_NQR_line_MHz": 13.3}, "Cl1": {"Vzz_1e21_V_per_m2": 17.7, "asymmetry": 0.34, "Vzz_axis": "at 17° to its shortest bond (to In)", "isotope": "35Cl", "quadrupole_coupling_size_MHz": 35.1, "highest_NQR_line_MHz": 17.9}, "Cl2": {"Vzz_1e21_V_per_m2": 14.5, "asymmetry": 0.72, "Vzz_axis": "at 33° to its shortest bond (to Zn)", "isotope": "35Cl", "quadrupole_coupling_size_MHz": 28.7, "highest_NQR_line_MHz": 15.5}, "Cl3": {"Vzz_1e21_V_per_m2": 14.2, "asymmetry": 0.71, "Vzz_axis": "at 26° to its shortest bond (to Zn)", "isotope": "35Cl", "quadrupole_coupling_size_MHz": 28.1, "highest_NQR_line_MHz": 15.2}}}, "ground_state": {"method": "r²SCAN+rVV10", "program": "dft", "energy_above_hull_meV_per_atom": 69, "magnetic_order": "none"}, "notes_on_the_results": {"notes": ["By Löwdin's projections, Cl1's p orbital along the axis of Vzz holds 1.61 electrons, and the two across it 1.92 each on average; Cl2's p orbital along the axis of Vzz holds 1.69 electrons, and the two across it 1.91 each on average; Cl3's p orbital along the axis of Vzz holds 1.70 electrons, and the two across it 1.91 each on average. These counts move charge from anions to cations, so they compare only between sites with like neighbours, and to about 0.03 electron. In our tests such counts followed large changes of a gradient, but not always those of about 10%."]}, "run_times": {"this_property": ["r²SCAN+rVV10 single point with electric field gradients (14 atoms, 128 k-points): 11 s on 16 vCPUs (Intel Xeon).", "r²SCAN+rVV10 single point (14 atoms, 128 k-points): 19 s on 16 vCPUs (Intel Xeon).", "Together these used 8.0 vCPU-minutes."]}}